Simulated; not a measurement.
{"formula": "SbAs3Se6", "space_group": "P2_1/m", "property": "point defect", "of": {"defect": "interstitial H"}, "method": {"name": "DD-RSH-CAM supercell at one k-point, with the atoms held where r²SCAN+rVV10 left them after a search in PBEsol, and corrected for its size", "program": "VASP 6.6.1, with our DFT code for the band gap and the permittivities, and pydefect 0.10.1 for the correction", "known_error": "Hydrogen's levels were 0.13 eV from measured ones on average in eight semiconductors."}, "notes": ["Charges from +1 to −1 were calculated, in a supercell of 60 atoms whose images lie 11.4 Å apart. There, at one mean-value k-point, away from Γ, VASP relaxed eleven defect structures with PBEsol, and then, with r²SCAN+rVV10, the best at each charge that the defect held. A relaxation stops, often at its first step in the second functional, once it is predicted to gain under 4 meV more in the first or 8 meV in the second, and that gain is counted. One that runs out of steps may have up to 50 meV left. The size correction (after Kumagai and Oba) uses a static permittivity of 16 to 118 by axis.", "Only its likeliest places were calculated, so a lower one may have been missed. Only the nearest neighbours are listed, so longer bonds may be left out.", "The remaining notes are on the crystal's structure and ground state.", "Without spin–orbit coupling, a narrow gap in r²SCAN+rVV10 of a compound of Sb, Te, Hg or Tl can be too wide as well as too narrow."], "values": {"host_band_gap_eV": 0.88, "stable_charges": [1, -1], "transition_levels": [{"charges": "+1/-1", "above_valence_band_eV": 0.72, "below_conduction_band_eV": 0.15}]}, "structure": {"cell": {"a": 11.642, "b": 3.809, "c": 12.126, "beta": 107.32}, "sites": [["Sb", "2e", 0.1679, 0.25, 0.4781], ["As", "2e", 0.3645, 0.25, 0.947], ["As", "2e", 0.5882, 0.25, 0.6299], ["As", "2e", 0.9143, 0.25, 0.1488], ["Se", "2e", 0.14, 0.25, 0.9928], ["Se", "2e", 0.2532, 0.25, 0.2959], ["Se", "2e", 0.5602, 0.25, 0.8944], ["Se", "2e", 0.6041, 0.25, 0.437], ["Se", "2e", 0.7385, 0.25, 0.2149], ["Se", "2e", 0.984, 0.25, 0.6312]], "relaxed_in": "r²SCAN+rVV10", "starting_structure": "a calculated one from the Alexandria database"}, "ground_state": {"method": "r²SCAN+rVV10", "program": "our DFT code", "energy_above_hull_meV_per_atom": 27, "magnetic_order": "none"}, "notes_on_the_results": {"notes": ["VASP then ran DD-RSH-CAM on three of the defect's structures and on the perfect cell, with the atoms held. Those are the states that were stable in r²SCAN or might become so, and the hybrid hasn't tested any other charge. The valence-band top is the perfect cell's highest level, moved by r²SCAN's step from its k-point to the true top, and the gap of 0.9 eV is DD-RSH-CAM's by our DFT code. These values leave out spin–orbit coupling, which narrows the ground state's gap by 0.02 eV. DD-RSH-CAM's share of exact exchange falls from 100% at short range to 6% at long range, which is the inverse of the crystal's electronic permittivity, and is half way between at 0.4 Å.", "As the Fermi level rises through the gap, the defect's charge goes from +1 to −1. (+1/−1) lies 0.72 eV above the valence-band top and 0.15 eV below the conduction-band bottom. It takes more than one electron at once (negative U), and there the charge 0 lies 0.15 eV higher by a hydrogen-like estimate.", "Counting from the valence-band top, the study from r²SCAN+rVV10's energies, in HSE06's gap of 0.9 eV, has (+1/−1) at 0.71 eV. That puts (+1/−1) 0.24 eV below HSE06's conduction-band bottom.", "At a charge of +1, it has 1 Se at 1.51 Å. At a charge of −1, it has 1 Sb at 1.72 Å."]}, "run_times": {"this_property": ["Our DFT code, r²SCAN DFPT permittivity and Born charges with their ground state (20 atoms, 72 k-points, further k-points of its own for the field's response): 14 s on one H100 GPU.", "Our DFT code, RPA@r²SCAN dielectric matrix at one q-point with its ground state (20 atoms, 2 k-points, 2,141 empty bands, 100 eV screening cutoff): 77 s on 16 vCPUs (AMD EPYC).", "Our DFT code, DD-RSH-CAM single point (20 atoms, 36 k-points): 30 min on 32 vCPUs (AMD EPYC).", "Our DFT code, DD-RSH-CAM's screened stand-in single point with band energies (20 atoms, 36 k-points, bands at 5 k-points): 2.0 h on 32 vCPUs (AMD EPYC).", "Our DFT code, r²SCAN single point (20 atoms, 18 k-points): 13 s on 4 vCPUs (AMD EPYC).", "Our DFT code, r²SCAN single point (20 atoms, 72 k-points): 13 s on 16 vCPUs (AMD EPYC).", "Our DFT code, r²SCAN single point with band energies, 3 runs (20 atoms, 48 k-points): from 11 s (bands at 24 k-points) to 31 s (bands at 92 k-points) on 16 vCPUs (AMD EPYC), summing to 55 s.", "Our DFT code, r²SCAN single point with band energies (20 atoms, 42 k-points, bands at 4 k-points): 30 s on 4 vCPUs (AMD EPYC).", "Our DFT code, HSE06 single point with band energies (20 atoms, 36 k-points, bands at 5 k-points): 81 min on 32 vCPUs (AMD EPYC).", "Our DFT code, r²SCAN DFPT Γ-point phonons, permittivity and Born charges with their ground state (20 atoms, 72 k-points, further k-points of its own for the field's response): 9.3 min on 16 vCPUs (AMD EPYC).", "Our DFT code, r²SCAN DFPT Γ-point phonons with their ground state (20 atoms, 320 k-points): 11 min on 16 vCPUs (AMD EPYC).", "pydefect, finite-size charge corrections, 13 runs: 2 to 3 s each on 4 vCPUs, summing to 29 s.", "Its runs, timed or not, include those on the perfect crystal, and the semilocal search for the defect's structures."]}}